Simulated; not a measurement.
{"formula": "Pt2TiGa", "space_group": "I4/mmm", "property": "relaxed structure and formation energy", "method": {"name": "r²SCAN", "program": "our DFT code", "known_error": "On alloys and other crystals with few anions or none in our tests, it missed measured formation enthalpies by 0.05 eV per atom and volumes by 1.5% on average. Its competing phases and elements may have used any of our builds. Put on one zero, their energies agreed within 0.13 meV per atom in nine of ten, but about one magnetic run in fifty ended in another state."}, "notes": ["A learned potential took the relaxation's first steps, and DFT finished it. No distortion of lower symmetry was looked for, except any that an order of spins or orbitals brings, so the crystal may be unstable against one.", "The values with spin–orbit coupling rest on a further run, with no atom moved and the spins started along c. All the others leave it out. In our tests on six compounds, our DFT code and VASP differed by 0.01 eV per atom on average in the coupling's effect on the formation energy.", "The hull is built from a list of measured and predicted phases of these elements, in the same method. Most of those were relaxed by a learned potential and then loosely by DFT, which in a few left the potential's cell as it was.", "In our tests the cohesive energies of 22 transition metals missed by 0.4 eV per atom on average, and a compound carries its elements' errors in proportion.", "The states at the Fermi level are averaged over about 0.1 eV.", "The formation energy is relative to fcc Pt, ω-Ti (lower in r²SCAN than its usual form) and α-Ga.", "r²SCAN can give a metal moments that are too large, or that the real one lacks, and can choose the wrong order."], "structure": {"cell": {"a": 3.968, "c": 7.613}, "sites": [["Pt", "4d", 0, 0.5, 0.25], ["Ti", "2a", 0, 0, 0], ["Ga", "2b", 0, 0, 0.5]], "relaxed_in": "r²SCAN", "before_relaxation": {"source": "a calculated one from the Alexandria database", "space_group": "I4/mmm", "cell": {"a": 4, "c": 7.655}, "sites": [["Pt", "4d", 0, 0.5, 0.25], ["Ti", "2a", 0, 0, 0], ["Ga", "2b", 0, 0, 0.5]]}}, "values": {"formation_energy_eV_per_atom": -0.86, "energy_above_hull_meV_per_atom": 37, "cohesive_energy_eV_per_atom": 5.58, "band_gap_eV": 0.0, "states_at_fermi_level_per_eV_per_atom": 0.36, "unenhanced_sommerfeld_coefficient_mJ_per_K2_per_mol_of_atoms": 0.85, "density_g_per_cm3": 14.07, "volume_Å3_per_atom": 14.98, "magnetic_order": "ferromagnetic", "kind_of_order_is_decided_in_this_method": true, "net_moment_μB_per_formula_unit": 0.85, "formation_energy_with_spin_orbit_eV_per_atom": -0.839, "band_gap_with_spin_orbit_eV": 0.0, "states_at_fermi_level_with_spin_orbit_per_eV_per_atom": 0.4, "dimensions_of_bonding": 3, "is_polar": false, "nearest_neighbours_Å": {"Pt–Ga": 2.75, "Pt–Ti": 2.75}, "neighbours": {"Pt": "4 Ti at 2.75 Å, 4 Ga at 2.75 Å and 4 Pt at 2.81 Å [cuboctahedron]", "Ti": "8 Pt at 2.75 Å and 4 Ga at 2.81 Å [cuboctahedron]", "Ga": "8 Pt at 2.75 Å and 4 Ti at 2.81 Å [cuboctahedron]"}, "shortest_distances_of_other_pairs_Å": {"Ti–Ti": 3.97, "Ga–Ga": 3.97}, "lowest_mixture_of_other_formulas": [{"formula": "Ti3Pt5", "space_group": "Ibam", "share_of_atoms": 0.4, "formation_energy_eV_per_atom": -1.021, "structure_is_from": "the Materials Project"}, {"formula": "PtGa", "space_group": "P6_3/mmc", "share_of_atoms": 0.3, "formation_energy_eV_per_atom": -0.708, "structure_is_from": "Alexandria"}, {"formula": "TiPtGa", "space_group": "P-62c", "share_of_atoms": 0.3, "formation_energy_eV_per_atom": -0.909, "structure_is_by_analogy": true}], "energy_above_that_mixture_meV_per_atom": 34}, "notes_on_the_results": {"notes": ["The crystal lies 37 meV per atom above another structure of this formula, one built by analogy with a form of TiPt₂Zn, in space group Pmmn. That structure has a formation energy of −0.897 eV per atom and 15.0 Å³ per atom, and is listed with 8 atoms in its primitive cell. On its own mesh of k-points, that structure's gap is zero in r²SCAN."]}, "run_times": {"relaxation_and_ground_state": ["The learned potential PET-MAD, first guess at the structure, which DFT may not use (4 atoms): 11 s on 4 vCPUs (AMD EPYC).", "Our DFT code, r²SCAN single point, 8 runs: from 6 s (4 atoms, 600 k-points, light settings) to 21 s (8 atoms, 300 k-points, spin-polarised, light settings) on 4 vCPUs (Intel Xeon), summing to 1.7 min.", "Our DFT code, r²SCAN single point, 4 runs (spin-polarised): from 15 s (16 atoms, 216 k-points, light settings) to 69 s (16 atoms, 864 k-points) on 16 vCPUs (Intel Xeon), summing to 2.6 min.", "Our DFT code, r²SCAN relaxation (4 atoms, 600 k-points, spin-polarised, 5 steps): 16 s on 4 vCPUs (Intel Xeon).", "Our DFT code, r²SCAN relaxation, 3 runs (spin-polarised): from 8 s (8 atoms, 375 k-points, 4 steps) to 38 s (16 atoms, 192 k-points, 5 steps) on 16 vCPUs, summing to 66 s.", "Our DFT code, r²SCAN single point with band energies (4 atoms, 3,456 k-points, bands at 301 k-points, spin-polarised): 17 s on 16 vCPUs (Intel Xeon).", "Our DFT code, r²SCAN single point with density of states (4 atoms, 15×15×15 k-mesh, spin-polarised): 19 s on 16 vCPUs (Intel Xeon).", "Our DFT code, r²SCAN+SOC single point with density of states (4 atoms, 15×15×15 k-mesh): 39 s on 16 vCPUs (Intel Xeon).", "Together these used 88 vCPU-minutes."]}}